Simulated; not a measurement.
{"formula": "SrAl2O4", "space_group": "P6_3", "property": "lattice thermal conductivity", "of": {"temperature_K": 300}, "method": {"name": "the phonons' Boltzmann equation with three-phonon, four-phonon and isotope scattering, and wave-like tunnelling between branches, on forces from r²SCAN", "program": "The DFT code, phono3py 4.13 and FourPhonon 1.3, with our own scripts for the force constants", "known_error": "In our test of r²SCAN near 300 K on 44 crystals that are bonded in three dimensions, it lay typically 13% above single crystals' measured values and 50% above polycrystals', and one in ten was off by a factor of 2."}, "notes": ["The crystal is taken as perfectly ordered, and any mixing of its elements on one kind of site, as in a solid solution, would usually lower the conductivity, and greatly if their masses differ widely.", "The conductivity is a mean over directions, for the perfect lattice as it is at 0 K, whether or not that survives to this temperature.", "The force constants were fitted to the forces in 48 randomly displaced supercells, with Born charges found by perturbation theory with r²SCAN.", "The strongest bonds set the cubic forces' share, which says little of a loosely held atom.", "The carriers' medians are weighted by the heat that each mode carries, and that of the free path needn't be the product of the other two. These medians follow whichever modes still carry the heat, so more scattering can raise them.", "Branches are counted from the lowest at each wavevector.", "The phonons' mesh has 125 wavevectors, and a listed mode's share of the heat is that of all its equivalent wavevectors together. The modes nearest Γ also stand for the longer waves that the mesh misses, so their shares, and those of the lowest frequencies, depend on the mesh. The four-phonon rates are sampled at random, so the lifetime and share of a mode that is scattered mostly that way can be far off.", "Tunnelling between branches is in the conductivity, and is left out of the shares of the heat and of the medians.", "The grains' walls are taken to scatter every phonon. The values by axis within one grain have the bulk crystal's tunnelling.", "An element's sites are numbered in the order in which the structure lists them.", "Wavevectors q are in the reciprocal axes of the conventional cell.", "The remaining notes are on the crystal's structure and ground state.", "A real form can lie above another if it is made at high pressure or temperature. DFT can also misrank two forms, as r²SCAN puts rutile above anatase, and hcp Co above bcc.", "The gap in r²SCAN is typically 20 to 30% too narrow, by our tests."], "caution": "The crystal's structure or ground state is in some doubt; see the notes after the results.", "structure": {"cell": {"a": 8.905, "c": 8.401}, "sites": [["Sr", "2a", 0, 0, 0], ["Sr", "2b", "1/3", "2/3", 0.0163], ["Sr", "2b", "1/3", "2/3", 0.478], ["Al", "6c", 0.016, 0.3391, 0.3122], ["Al", "6c", 0.0201, 0.3364, 0.7045], ["O", "6c", 0.0935, 0.5514, 0.2397], ["O", "6c", 0.0948, 0.3677, 0.5079], ["O", "6c", 0.1113, 0.231, 0.2202], ["O", "6c", 0.2081, 0.418, 0.8214]], "relaxed_in": "r²SCAN", "starting_structure": "a calculated one from the Materials Project"}, "values": {"conductivity_W_per_m_K": 1.6, "conductivity_by_axis_W_per_m_K": {"a": 1.4, "b": 1.4, "c": 2.0}, "isotopically_pure_conductivity_W_per_m_K": 1.6, "conductivity_in_100_nm_grains_W_per_m_K": 1.5, "conductivity_by_axis_within_one_100_nm_grain_W_per_m_K": {"a": 1.3, "b": 1.3, "c": 1.9}, "frequency_below_which_heat_is_carried_in_100_nm_grains_cm-1": {"50%": 90, "90%": 522}, "percent_of_heat_by_the_lowest_three_branches_in_100_nm_grains": 33, "lattice_thermal_diffusivity_mm2_per_s": 0.75, "isochoric_heat_capacity_MJ_per_m3_K": 2.11, "heat_carriers": {"median_free_path_nm": 2.0, "median_speed_km_per_s": 2.1, "median_lifetime_ps": 1.4, "percent_of_heat_capacity_that_carries_half_the_heat": 2.3}, "frequency_below_which_heat_is_carried_cm-1": {"50%": 67, "90%": 500}, "percent_of_heat_by_frequency_cm-1": {"0 to 100": 56, "100 to 200": 11, "200 to 300": 10, "300 to 400": 9, "400 to 500": 4, "500 to 600": 4, "600 to 700": 3, "over 700": 3}, "percent_of_heat_by_branch": {"1": 10, "2": 22, "3": 4, "4": 11, "5": 2, "6": 1, "7 to 126": 48}, "modes_that_carry_the_most_heat": [{"branch": 2, "at": "q = (1/5, 0, 1/5)", "equivalent_wavevectors": 12, "frequency_cm-1": 41, "speed_km_per_s": 3.1, "lifetime_ps": 6.9, "percent_of_heat": 9.3}, {"branch": 4, "at": "q = (0, 0, 1/5)", "equivalent_wavevectors": 2, "frequency_cm-1": 47, "speed_km_per_s": 5.5, "lifetime_ps": 7.7, "percent_of_heat": 6.1}, {"branch": 2, "at": "q = (1/5, 0, 0)", "equivalent_wavevectors": 6, "frequency_cm-1": 31, "speed_km_per_s": 3.5, "lifetime_ps": 5.9, "percent_of_heat": 5.6}, {"branch": 2, "at": "q = (0, 0, 1/5)", "equivalent_wavevectors": 2, "frequency_cm-1": 30, "speed_km_per_s": 3.6, "lifetime_ps": 16, "percent_of_heat": 5.5}, {"branch": 1, "at": "q = (1/5, 0, 0)", "equivalent_wavevectors": 6, "frequency_cm-1": 29, "speed_km_per_s": 3.0, "lifetime_ps": 5.2, "percent_of_heat": 3.8}, {"branch": 1, "at": "q = (1/5, 0, 1/5)", "equivalent_wavevectors": 12, "frequency_cm-1": 38, "speed_km_per_s": 2.6, "lifetime_ps": 3.6, "percent_of_heat": 3.3}, {"branch": 4, "at": "q = (1/5, 0, 0)", "equivalent_wavevectors": 6, "frequency_cm-1": 54, "speed_km_per_s": 4.5, "lifetime_ps": 1.9, "percent_of_heat": 3.1}, {"branch": 1, "at": "q = (0, 0, 1/5)", "equivalent_wavevectors": 2, "frequency_cm-1": 26, "speed_km_per_s": 3.0, "lifetime_ps": 6.5, "percent_of_heat": 1.5}], "heat_capacity_weighted_anharmonic_linewidth_percent_of_frequency": 3.5, "cubic_forces_at_classical_thermal_displacements_percent_of_harmonic": 15, "four_phonon_percent_of_heat_carrying_phonons_scattering": 16, "tunnelling_percent_of_conductivity": 50}, "ground_state": {"method": "r²SCAN", "program": "dft", "energy_above_hull_meV_per_atom": 7, "magnetic_order": "none"}, "notes_on_the_results": {"notes": ["The conductivity would be 11% higher without four-phonon scattering, and unchanged in the relaxation-time approximation.", "Our own correction for the longest sound waves, which phono3py's mesh samples poorly, gives 8% of the conductivity.", "Tunnelling isn't calculated again for the mean values without four-phonon scattering, with one isotope of each element and in grains, but is held at 0.79 W/(m K).", "By the fitted force constants, the lowest optical mode at Γ is 47 cm⁻¹, with 48% of its kinetic energy on O (25% on O2 and 14% on O1) and 46% on Sr (32% on Sr3 and 11% on Sr2); and the lowest mode of the waves that double the cell, at A, is 44 cm⁻¹, with 53% of its kinetic energy on O (24% on O4 and 12% on O3), 32% on Sr (14% on Sr3 and 14% on Sr1) and 16% on Al (10% on Al1).", "A separate calculation of its harmonic spectrum, by frozen waves, found no imaginary mode at its own wavevectors.", "The remaining notes are on the crystal's structure and ground state.", "The crystal lies 7 meV per atom above another structure of this formula, a measured one (COD 2002284) in space group P2_1."]}, "run_times": {"this_property": ["Drawing of randomly displaced supercells: 4 s on 4 vCPUs (Intel Xeon).", "r²SCAN single point, 52 runs: from 8 s (126 atoms, 2 k-points) to 43 s (210 atoms, 4 k-points) on 16 vCPUs (AMD EPYC), summing to 17 min.", "r²SCAN DFPT permittivity and Born charges with their ground state (42 atoms, 3×3×3 k-mesh, further k-points of its own for the field's response): 41 s on 16 vCPUs (AMD EPYC).", "phono3py and FourPhonon, phonon Boltzmann transport with three-phonon scattering and randomly sampled four-phonon processes, after a fit of force constants to given forces (42 atoms, 125 three-phonon q-points): 5.8 min on 16 vCPUs (AMD EPYC).", "Together these used 6.2 vCPU-hours."]}}